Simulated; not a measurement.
{"material": "Ca(001) on Al-ended Nb₂AlC(0001) (211 MAX structure)", "family": "metal films on conducting carbides and nitrides", "design": {"metal": "Ca(001)", "substrate": "Nb2AlC(0001):Al"}, "interface": "Ca(001) on Al-ended Nb₂AlC(0001) (211 MAX structure)", "metal_structure": "fcc", "model": "A clean film on a clean face, at 0 K. It is strained to a common cell with at least six of its atoms to a layer, and never to a smaller one or a multiple of that, even where the two lattices match, so it usually meets the face at many different sites. The work of adhesion is the work to part them, or twice the metal's surface energy if that is less. The contact angle follows from it by the Young–Dupré equation.", "method": "r²SCAN+rVV10 with PAW at 450 eV, in the DFT code. The learned potential PET-MAD searched for the face's reconstruction and the film's placing, and DFT relaxed the lowest that it found, with the ceramic's lower half held and the film's outer layers rigid. There is no dipole correction. Each material's crystal and surface energy, and an insulator's band edges, were calculated once beforehand, and aren't among this design's timed runs.", "check_against_measurements": {"summary": "The work of adhesion was compared with published wetting, mostly read at second hand (Samsonov 1980, Xiao 1996, Nicholas 1998, Frage 2002, and others). Nearly all is of liquid drops, whose works were divided by 0.78, the median ratio of the liquids' measured tensions to the calculated surface energies. Only six pairs on these crystals were scored, too few for a verdict. Changes between Ag, Cu, Co and Ni on TiN were 0.89 J/m² off, against 1.68 for predicting none. The one change of substrate was 2.7 J/m² off, against a single doubtful angle for Co on ZrN, so the least change is supported only for a change of metal. On TiN and TiC, Ag, Cu, Co and Sn came out 0.5 to 1.2 J/m² too high. Pairs that reacted in the laboratory or were disputed were left out, though some are allowed here, such as Co on TiC. The angle was not scored, and the height is unchecked. Those six are all on the rock salt structure. Two that were found later, Cu on Mo₂C and Ag on Ti₂SnC, were missed by 0.1 and 0.2 J/m². The second was calculated to wet fully, so its value is just twice silver's surface energy. The other structures are unchecked, as are films of Sb, Bi and compounds.", "properties": {"work of adhesion": {"bar": "missed, with an error in a change of 1.30 J/m² where at most 0.45 was allowed, on 4 independent changes where 8 were needed", "least_change_taken_as_resolved": "1.5 J/m²"}}}, "warnings": ["This face's ending names its highest atoms, or an ionic crystal's highest cation, which needn't make up its whole outer plane."], "work_of_adhesion_J_per_m2": 1.1, "work_to_part_J_per_m2": 1.66, "work_to_part_before_sides_relax_J_per_m2": 1.93, "work_to_part_by_PET_MAD_J_per_m2": 1.48, "given_back_as_sides_relax_J_per_m2": {"film": 0.05, "ceramic": 0.22}, "contact_angle_degrees": 0, "metal_surface_energy_J_per_m2": 0.55, "ceramic_surface_energy_mean_of_both_faces_J_per_m2": 2.66, "first_layer_above_highest_ceramic_atom_angstrom": 2.31, "first_layer_to_nearest_ceramic_atom": {"Ca–Nb": {"least_angstrom": 4.52, "mean_angstrom": 4.73, "film_atoms": 7, "film_atoms_near_the_least": 4, "near_means_within_angstrom": 0.35}, "Ca–C": {"least_angstrom": 5.99, "mean_angstrom": 6.13, "film_atoms": 7, "film_atoms_near_the_least": 6, "near_means_within_angstrom": 0.35}, "Ca–Al": {"least_angstrom": 3.01, "mean_angstrom": 3.11, "film_atoms": 7, "film_atoms_near_the_least": 7, "near_means_within_angstrom": 0.35}}, "in_the_top_angstrom_of_a_cell_of_the_bare_face": "1 Al", "area_angstrom2": 108.1, "film_principal_strains": [0.0373, -0.0326], "angle_as_laid_between_film_shortest_in_plane_bond_and_face_shortest_repeat_degrees": 17.0, "k_mesh": [5, 2, 1], "crystals": ["Nb₂AlC is indexed in P63/mmc, with a = 3.099 Å, c = 13.924 Å, as DFT relaxed it. It started from the Materials Project's entry mp-996162, which PET-MAD relaxed first."], "structure_relaxed_by_PET_MAD": {"cell_angstrom": [[0.0, 5.368, 0.0], [-20.143, 2.684, 0.0], [0.0, 0.0, 33.878]], "elements": ["Nb", "Nb", "Nb", "Nb", "Nb", "Nb", "Nb", "Nb", "Nb", "Nb", "Nb", "Nb", "Nb", "C", "C", "C", "C", "C", "C", "C", "C", "C", "C", "C", "C", "C", "Nb", "Nb", "Nb", "Nb", "Nb", "Nb", "Nb", "Nb", "Nb", "Nb", "Nb", "Nb", "Nb", "Al", "Al", "Al", "Al", "Al", "Al", "Al", "Al", "Al", "Al", "Al", "Al", "Al", "Nb", "Nb", "Nb", "Nb", "Nb", "Nb", "Nb", "Nb", "Nb", "Nb", "Nb", "Nb", "Nb", "C", "C", "C", "C", "C", "C", "C", "C", "C", "C", "C", "C", "C", "Nb", "Nb", "Nb", "Nb", "Nb", "Nb", "Nb", "Nb", "Nb", "Nb", "Nb", "Nb", "Nb", "Al", "Al", "Al", "Al", "Al", "Al", "Al", "Al", "Al", "Al", "Al", "Al", "Al", "Ca", "Ca", "Ca", "Ca", "Ca", "Ca", "Ca", "Ca", "Ca", "Ca", "Ca", "Ca", "Ca", "Ca", "Ca", "Ca", "Ca", "Ca", "Ca", "Ca", "Ca", "Ca", "Ca", "Ca", "Ca", "Ca", "Ca", "Ca"], "positions_angstrom": [[-17.043, 4.475, 5.5], [-18.592, 7.158, 5.5], [-13.944, 4.475, 5.5], [-15.493, 7.158, 5.5], [-10.845, 4.475, 5.5], [-12.394, 1.791, 5.5], [-7.746, 4.475, 5.5], [-9.296, 1.791, 5.5], [-4.647, 4.475, 5.5], [-6.196, 1.791, 5.5], [-20.142, 4.475, 5.5], [-1.548, 4.475, 5.5], [-3.098, 1.791, 5.5], [-17.043, 2.686, 6.677], [-18.593, 5.369, 6.677], [-13.944, 2.686, 6.677], [-15.494, 5.369, 6.677], [-10.845, 2.686, 6.677], [-12.395, 5.369, 6.677], [-7.746, 2.686, 6.677], [-9.296, 5.369, 6.677], [-4.647, 2.686, 6.677], [-6.197, 5.369, 6.677], [-20.142, 2.686, 6.677], [-1.548, 2.686, 6.677], [-3.098, 5.369, 6.677], [-15.494, 3.58, 7.939], [-17.044, 6.264, 7.939], [-12.395, 3.58, 7.939], [-13.945, 6.264, 7.939], [-9.296, 3.58, 7.939], [-10.846, 6.264, 7.939], [-6.198, 3.58, 7.939], [-7.747, 6.264, 7.939], [-3.098, 3.58, 7.939], [-4.648, 0.896, 7.939], [-18.593, 3.58, 7.939], [-20.143, 6.264, 7.939], [-1.549, 0.896, 7.939], [-17.044, 4.473, 10.19], [-18.594, 7.157, 10.19], [-13.945, 4.473, 10.19], [-15.495, 7.157, 10.19], [-10.846, 4.473, 10.19], [-12.396, 1.789, 10.19], [-7.747, 4.473, 10.19], [-9.297, 1.789, 10.19], [-4.648, 4.473, 10.19], [-6.198, 1.789, 10.19], [0.0, 1.789, 10.19], [-1.55, 4.473, 10.19], [-3.099, 1.789, 10.19], [-15.493, 3.579, 12.44], [-17.046, 6.263, 12.437], [-12.399, 3.579, 12.441], [-13.945, 6.268, 12.442], [-9.295, 3.577, 12.44], [-10.848, 6.262, 12.439], [-6.203, 3.58, 12.442], [-7.746, 6.266, 12.443], [-3.098, 3.578, 12.438], [-4.653, 0.894, 12.438], [-18.599, 3.579, 12.44], [-0.003, 3.583, 12.443], [-1.547, 0.896, 12.441], [-17.047, 2.677, 13.683], [-18.595, 5.373, 13.686], [-13.944, 2.686, 13.7], [-15.495, 5.375, 13.687], [-10.845, 2.676, 13.684], [-12.4, 5.376, 13.691], [-7.742, 2.688, 13.701], [-9.3, 5.368, 13.685], [-4.647, 2.681, 13.681], [-6.206, 5.374, 13.698], [-20.15, 8.055, 13.702], [-1.545, 2.692, 13.694], [-3.103, 5.362, 13.681], [-17.042, 4.466, 14.908], [-18.597, 7.156, 14.928], [-13.949, 4.485, 14.924], [-15.496, 7.158, 14.932], [-10.854, 4.463, 14.912], [-12.386, 1.793, 14.94], [-7.761, 4.483, 14.936], [-9.288, 1.784, 14.924], [-4.658, 4.465, 14.916], [-6.181, 1.798, 14.942], [-20.134, 4.485, 14.932], [-1.563, 4.479, 14.943], [-3.089, 1.78, 14.912], [-15.486, 3.605, 17.154], [-17.068, 6.136, 17.144], [-12.477, 3.645, 17.168], [-13.916, 6.347, 17.165], [-9.395, 3.5, 17.16], [-10.744, 6.12, 17.153], [-6.321, 3.669, 17.177], [-7.632, 6.346, 17.176], [-3.235, 3.438, 17.152], [-4.51, 0.776, 17.156], [-18.545, 3.563, 17.155], [-20.216, 6.353, 17.172], [-1.444, 0.973, 17.176], [-11.219, 7.661, 19.806], [-8.346, 10.241, 19.83], [-5.44, 7.57, 19.805], [-16.946, 7.712, 19.809], [-14.091, 10.198, 19.871], [-22.696, 7.613, 19.802], [-19.811, 10.206, 19.857], [-11.208, 10.28, 22.77], [-8.33, 7.585, 22.765], [-5.451, 4.9, 22.758], [-16.961, 10.287, 22.776], [-14.084, 7.586, 22.782], [-22.717, 10.272, 22.761], [-19.838, 7.583, 22.776], [-11.211, 7.589, 25.604], [-8.333, 10.272, 25.604], [-5.455, 7.589, 25.604], [-16.966, 7.589, 25.604], [-14.088, 10.272, 25.604], [-22.721, 7.589, 25.604], [-19.844, 10.272, 25.604], [-11.211, 10.272, 28.378], [-8.333, 7.589, 28.378], [-5.455, 4.905, 28.378], [-16.966, 10.272, 28.378], [-14.088, 7.589, 28.378], [-22.721, 10.272, 28.378], [-19.844, 7.589, 28.378]]}, "structure_relaxed_by_DFT": {"cell_angstrom": [[0.0, 5.368, 0.0], [-20.143, 2.684, 0.0], [0.0, 0.0, 33.878]], "elements": ["Nb", "Nb", "Nb", "Nb", "Nb", "Nb", "Nb", "Nb", "Nb", "Nb", "Nb", "Nb", "Nb", "C", "C", "C", "C", "C", "C", "C", "C", "C", "C", "C", "C", "C", "Nb", "Nb", "Nb", "Nb", "Nb", "Nb", "Nb", "Nb", "Nb", "Nb", "Nb", "Nb", "Nb", "Al", "Al", "Al", "Al", "Al", "Al", "Al", "Al", "Al", "Al", "Al", "Al", "Al", "Nb", "Nb", "Nb", "Nb", "Nb", "Nb", "Nb", "Nb", "Nb", "Nb", "Nb", "Nb", "Nb", "C", "C", "C", "C", "C", "C", "C", "C", "C", "C", "C", "C", "C", "Nb", "Nb", "Nb", "Nb", "Nb", "Nb", "Nb", "Nb", "Nb", "Nb", "Nb", "Nb", "Nb", "Al", "Al", "Al", "Al", "Al", "Al", "Al", "Al", "Al", "Al", "Al", "Al", "Al", "Ca", "Ca", "Ca", "Ca", "Ca", "Ca", "Ca", "Ca", "Ca", "Ca", "Ca", "Ca", "Ca", "Ca", "Ca", "Ca", "Ca", "Ca", "Ca", "Ca", "Ca", "Ca", "Ca", "Ca", "Ca", "Ca", "Ca", "Ca"], "positions_angstrom": [[-17.043, 4.475, 5.5], [-18.592, 7.158, 5.5], [-13.944, 4.475, 5.5], [-15.493, 7.158, 5.5], [-10.845, 4.475, 5.5], [-12.394, 1.791, 5.5], [-7.746, 4.475, 5.5], [-9.296, 1.791, 5.5], [-4.647, 4.475, 5.5], [-6.196, 1.791, 5.5], [-20.142, 4.475, 5.5], [-1.548, 4.475, 5.5], [-3.098, 1.791, 5.5], [-17.043, 2.686, 6.677], [-18.593, 5.369, 6.677], [-13.944, 2.686, 6.677], [-15.494, 5.369, 6.677], [-10.845, 2.686, 6.677], [-12.395, 5.369, 6.677], [-7.746, 2.686, 6.677], [-9.296, 5.369, 6.677], [-4.647, 2.686, 6.677], [-6.197, 5.369, 6.677], [-20.142, 2.686, 6.677], [-1.548, 2.686, 6.677], [-3.098, 5.369, 6.677], [-15.494, 3.58, 7.939], [-17.044, 6.264, 7.939], [-12.395, 3.58, 7.939], [-13.945, 6.264, 7.939], [-9.296, 3.58, 7.939], [-10.846, 6.264, 7.939], [-6.198, 3.58, 7.939], [-7.747, 6.264, 7.939], [-3.098, 3.58, 7.939], [-4.648, 0.896, 7.939], [-18.593, 3.58, 7.939], [-20.143, 6.264, 7.939], [-1.549, 0.896, 7.939], [-17.044, 4.473, 10.19], [-18.594, 7.157, 10.19], [-13.945, 4.473, 10.19], [-15.495, 7.157, 10.19], [-10.846, 4.473, 10.19], [-12.396, 1.789, 10.19], [-7.747, 4.473, 10.19], [-9.297, 1.789, 10.19], [-4.648, 4.473, 10.19], [-6.198, 1.789, 10.19], [0.0, 1.789, 10.19], [-1.55, 4.473, 10.19], [-3.099, 1.789, 10.19], [-15.474, 3.579, 12.404], [-17.041, 6.266, 12.383], [-12.405, 3.571, 12.437], [-13.93, 6.279, 12.441], [-9.279, 3.574, 12.421], [-10.864, 6.265, 12.418], [-6.208, 3.574, 12.451], [-7.734, 6.258, 12.45], [-3.078, 3.579, 12.419], [-4.663, 0.891, 12.422], [-18.611, 3.578, 12.402], [-0.013, 3.59, 12.438], [-1.538, 0.886, 12.438], [-17.041, 2.678, 13.613], [-18.594, 5.375, 13.631], [-13.924, 2.69, 13.724], [-15.49, 5.386, 13.636], [-10.86, 2.66, 13.658], [-12.417, 5.399, 13.692], [-7.706, 2.695, 13.723], [-9.301, 5.348, 13.647], [-4.641, 2.663, 13.649], [-6.234, 5.38, 13.722], [-20.167, 8.058, 13.718], [-1.519, 2.71, 13.696], [-3.084, 5.343, 13.657], [-17.038, 4.468, 14.811], [-18.583, 7.161, 14.868], [-13.974, 4.502, 14.917], [-15.51, 7.167, 14.895], [-10.88, 4.455, 14.83], [-12.369, 1.796, 15.063], [-7.811, 4.481, 15.012], [-9.278, 1.77, 14.837], [-4.665, 4.453, 14.836], [-6.132, 1.795, 15.016], [-20.102, 4.494, 14.932], [-1.578, 4.476, 15.06], [-3.059, 1.77, 14.832], [-15.622, 3.634, 17.113], [-17.106, 6.027, 17.036], [-12.484, 4.041, 17.229], [-14.198, 6.512, 17.336], [-9.901, 3.174, 17.073], [-10.288, 5.847, 17.077], [-6.198, 4.114, 17.274], [-7.756, 6.783, 17.28], [-3.662, 3.167, 17.078], [-4.002, 0.474, 17.077], [-18.363, 3.537, 17.089], [-19.908, 6.53, 17.303], [-1.452, 1.392, 17.25], [-11.592, 7.176, 19.553], [-8.456, 9.825, 19.539], [-5.429, 7.146, 19.523], [-16.898, 7.326, 19.74], [-14.268, 9.852, 19.849], [-22.382, 7.147, 19.534], [-19.616, 9.873, 19.787], [-11.243, 9.848, 22.546], [-8.349, 7.157, 22.48], [-5.441, 4.472, 22.471], [-16.96, 9.881, 22.692], [-14.109, 7.176, 22.648], [-22.675, 9.844, 22.516], [-19.801, 7.178, 22.613], [-11.201, 7.174, 25.358], [-8.324, 9.858, 25.358], [-5.446, 7.174, 25.358], [-16.956, 7.174, 25.358], [-14.079, 9.858, 25.358], [-22.712, 7.174, 25.358], [-19.834, 9.858, 25.358], [-11.201, 9.858, 28.132], [-8.324, 7.174, 28.132], [-5.446, 4.491, 28.132], [-16.956, 9.858, 28.132], [-14.079, 7.174, 28.132], [-22.712, 9.858, 28.132], [-19.834, 7.174, 28.132]]}, "work_of_adhesion_is_capped": "The calculated work to part is larger than the metal's own work of cohesion, so the work of adhesion is the latter. The work to part is the interface's, and a margin of under about 0.1 J/m² doesn't settle which would break first.", "notes_on_the_results": {"warnings": ["The ceramic's top, from which the height is taken, is at its highest Al, and 0.21 Å above the bare face's. Of the atoms in its outer 1 Å, 5 of 13 Al have risen by 0.12 to 0.21 Å. The rest have kept their heights within 0.1 Å."]}, "run_times": ["search of a film's placings with PET-MAD (132 atoms): 55 s on 16 vCPUs (AMD EPYC).", "r²SCAN+rVV10 relaxation of a slab, 5 runs (28 to 132 atoms): 44 to 1,445 s each on 16 vCPUs (AMD EPYC, Intel Xeon)."]}